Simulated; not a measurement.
{"step": "CH3CCCCH3* → CH3CC* + CH3C*", "face": "RuAl(100)", "about": "Part of a network of reactions for the thermal atomic layer deposition of RuAl on itself. The slab was cut from the crystal at rev-vdW-DF2's lattice (a = 2.993 Å), and is 8.8 Å thick, with its lowest 57% of atoms held and Al outermost. In rev-vdW-DF2 it had the lowest surface energy of 8 endings of 5 low-index faces that aren't polar, each in its smallest cell, at chemical potentials midway between those of the film's equilibria with its two neighbouring solids. In rev-vdW-DF2's tests of this slab with Cl, CO and an adatom, a finer k-mesh than the energies' moved an energy of adsorption by up to 0.02 eV (0.9%), a wider cell (where the site was the same) by 0.02 eV (0.9%), and more held layers by 0.02 eV (1.2%), where the percentages are of those energies' mean size.", "method": "Plane-wave PAW DFT in our DFT code. rev-vdW-DF2 made the structures and vibrations, from starts that learned potentials proposed, and r²SCAN+rVV10, optB88-vdW and RPBE are single points on those structures. optB88-vdW is close kin to rev-vdW-DF2, so their agreement shows little, and RPBE has no dispersion, so it binds large fragments too weakly. A star marks what is adsorbed. Each fragment is alone in its cell on a clean face, where a film that grows is crowded and rough. Energies are electronic, with no zero-point energy unless they say so. The slab is Al48Ru36, with its lowest 48 atoms held, in a cell of 1.07 nm² by 27.5 Å, with a dipole correction. Its k-mesh is 2×2 shifted for structures and 3×3 for energies, which are extrapolated from a Gaussian smearing of 0.2 eV. Each energy had a search for lower electronic states. rev-vdW-DF2's also tested for a magnet, and the other methods have spin only where it found one. Wavenumbers are with the slab held still, so by the reduced mass the stretch of a bond to one of its atoms is too low, by up to about half where that atom is much the lighter. Reactants and products are each at their lowest found, and apart, from runs that aren't among those timed here. Atoms count as bonded within 1.22 times the sum of their covalent radii plus 0.1 Å, and hollows of different stacking aren't told apart.", "search": "The learned potential PET-MAD began 18 scans and 40 guesses with the bonds half made, and refined the lowest, which it also tried at 24 other places. Another learned potential climbed from 32 copies of the lowest tops. DFT tried 1 of the lowest paths, and a lower one may exist. Moves between sites and conformers are taken to be faster than the step. One calculator jumped between all these structures, which is the likely cause of any warning on its trajectory's energy.", "known_errors": ["Against 15 barriers of small molecules on Ru, Rh, Ir and NiAl, derived from measurements (three are those of functionals that match molecular beams, one of them RPBE), the mean absolute error was 0.41 eV (46% of the mean size) in rev-vdW-DF2, 0.50 (55%) in r²SCAN+rVV10, 0.35 (39%) in optB88-vdW and 0.16 (18%) in RPBE. On average rev-vdW-DF2 put the 7 from the gas 0.56 eV (77%) too low, the 5 splittings on the surface 0.29 eV (31%) too low and the 3 recombinations 0.28 eV (22%) too high. In rev-vdW-DF2, 29 differences between them of over 0.2 eV (0.87 on average) were 58% off, and 86% had the right sign. So rev-vdW-DF2 missed our pass mark (0.2 eV and 25%, with differences under 50% off and 85% right in sign). RPBE met it. Trends between faces are barely tested. No measured case had a halogen, a precursor or a large ligand, or was on Mo or a silicide.", "A random 162 steps were searched again on PET-MAD alone, about three times as hard and from another seed. In rev-vdW-DF2 its top was over 0.1 eV lower (about 14% of a typical barrier) in 24, and that much higher in 11. Only 10 of the lower ones were converged saddles that lead to the products, and those were at most 0.5 eV lower.", "As a test of the program alone, VASP made r²SCAN+rVV10 single points on the same structures for 1099 steps of smaller fragments without spin. Its barriers differed from our DFT code's by a mean 0.004 eV (0.6% of their mean size), and by at most 0.03."], "outcome": "The top is a saddle that was converged on DFT's forces, with a negative curvature along its mode. DFT relaxations from its two sides gave the structures before and after it. Those could stop at 0.05 eV/Å, so either may be a shelf and no true minimum.", "top_above_the_reactants_eV": {"rev-vdW-DF2": 1.32, "r²SCAN+rVV10": 1.24, "optB88-vdW": 1.46, "RPBE": 1.57, "range": "0.33 eV, 24% of their mean size (0.22 eV without RPBE)"}, "reaction_energy_eV": {"rev-vdW-DF2": 1.13, "r²SCAN+rVV10": 1.19, "optB88-vdW": 1.19, "RPBE": 1.25, "range": "0.12 eV, 10% of their mean size (0.06 eV without RPBE)", "signs": "agree"}, "rates": {"about": "By transition-state theory, at kT/h over the highest in free energy of the top and the two sides, with no tunnelling, diffusion or count of equivalent paths. Where two fragments meet, a constant is per site, and is to be multiplied by both coverages. The adsorbate's atoms vibrate harmonically on a rigid slab, with imaginary modes and those under 50 cm⁻¹ raised to that, which understates the entropy of what is loosely bound.", "°C": [200, 300, 400], "forward": {"rev-vdW-DF2_zero_point_change_to_the_top_eV": -0.09, "rev-vdW-DF2_prefactor_over_the_top_at_300_°C_per_s": "1.7e+12", "log10_rate_constant_per_s": {"rev-vdW-DF2": [-0.9, 1.5, 3.1], "r²SCAN+rVV10": [-0.1, 2.1, 3.7], "optB88-vdW": [-2.3, 0.3, 2.1], "RPBE": [-3.5, -0.7, 1.2], "range": [3.4, 2.8, 2.5], "range_without_RPBE": [2.2, 1.8, 1.6]}}, "backward": {"rev-vdW-DF2_zero_point_change_to_the_top_eV": 0.0, "rev-vdW-DF2_prefactor_over_the_top_at_300_°C_per_s": "2.5e+12", "log10_rate_constant_per_s": {"rev-vdW-DF2": [10.4, 10.8, 11.0], "r²SCAN+rVV10": [11.8, 11.9, 12.0], "optB88-vdW": [9.6, 10.1, 10.4], "RPBE": [9.0, 9.6, 10.0], "range": [2.8, 2.3, 2.0], "range_without_RPBE": [2.2, 1.8, 1.6]}}}, "in_rev-vdW-DF2": {"apart": {"CH3CCCCH3*": "C to 1 Al; C to 2 Al", "CH3C*": "C to 2 Al and 1 Ru", "CH3CC*": "C to 4 Al and 1 Ru; C to 1 Al"}, "along_the_path": {"before": {"eV_against_the_top_on_the_structures_mesh": -1.18, "parting_C5–C6_Å": 1.46, "bonded": "C to 2 Al (×2); C to 4 Al and 1 Ru"}, "top": {"eV_against_the_top_on_the_structures_mesh": 0.0, "parting_C5–C6_Å": 2.42, "bonded": "C to 2 Al and 1 Ru; C to 4 Al and 1 Ru; C to 2 Al"}, "after": {"eV_against_the_top_on_the_structures_mesh": 0.0, "parting_C5–C6_Å": 2.61, "bonded": "C to 2 Al and 1 Ru; C to 4 Al and 1 Ru; C to 2 Al"}}, "at_the_top": {"bonds_to_the_slab_Å": {"C5–Al(s)": [1.99, 1.99], "C5–Ru(s)": [2.48], "C6–Ru(s)": [1.98], "C6–Al(s)": [2.2, 2.2, 2.3, 2.3], "C7–Al(s)": [2.22, 2.23]}, "own_bonds_Å": {"C1–C5": 1.51, "C6–C7": 1.34, "C7–C8": 1.49}, "bader_charge_e": -3.06, "bader_charges_e": {"C1": 0.0, "C5": -1.38, "C6": -0.94, "C7": -0.72, "C8": 0.06}, "work_function_eV": {"clean": 3.36, "with_it": 3.39}, "d_band_centre_of_the_bonded_atoms_when_clean_eV": -1.24, "largest_move_of_a_slab_atom_Å": 0.18, "wavenumbers_cm-1": "64 98 109 141 150 246 252 271 282 316 347 374 494 499 901 955 970 992 1024 1035 1341 1344 1385 1412 1418 1429 1508 2767 2791 2902 2930 2955 2993", "structure_Å": "C1 0.00 0.00 2.38; H2 -0.52 0.35 3.29; H3 1.05 0.37 2.47; H4 0.06 -1.11 2.47; C5 -0.73 0.49 1.14; C6 -2.71 1.81 0.72; C7 -3.50 2.33 1.67; C8 -3.47 2.31 3.16; H9 -4.31 2.87 3.60; H10 -3.52 1.27 3.54; H11 -2.53 2.75 3.54; Ru(s) -0.20 0.13 -1.26; Al(s) -0.51 2.21 0.17; Al(s) -2.23 -0.38 0.17; Ru(s) -2.64 1.76 -1.26; Al(s) -3.17 3.87 0.11; Al(s) -4.80 1.44 0.11"}}, "doubts": ["Some of these results are doubtful; see the notes after them."], "notes_on_the_results": {"doubts": ["On a rigid slab the saddle has no imaginary mode, so its lowest one is left out of the rates."]}, "run_times": ["a search for a fragment's poses with the learned potential PET-MAD (95 atoms): 624 s on 16 vCPUs (AMD EPYC).", "a search for a step's saddles with the learned potential PET-MAD (95 atoms): 960 s on 16 vCPUs (AMD EPYC).", "rev-vdW-DF2 search for a saddle and its ends in our DFT code, with the learned potential PET-MAD choosing the steps (95 atoms): 562 s on 16 vCPUs (AMD EPYC).", "rev-vdW-DF2 relaxation of a slab in our DFT code (84 atoms): 28 s on 16 vCPUs (AMD EPYC).", "rev-vdW-DF2 single point on a slab in our DFT code, with a search for lower electronic states, 3 runs (84 to 95 atoms): 16 to 411 s each on 16 vCPUs (AMD EPYC).", "r²SCAN+rVV10 single point on a slab in our DFT code, with a search for lower electronic states, 2 runs (84 to 95 atoms): 105 to 254 s each on 16 vCPUs (AMD EPYC).", "optB88-vdW single point on a slab in our DFT code, with a search for lower electronic states, 2 runs (84 to 95 atoms): 30 to 84 s each on 16 vCPUs (AMD EPYC).", "RPBE single point on a slab in our DFT code, with a search for lower electronic states, 2 runs (84 to 95 atoms): 25 to 56 s each on 16 vCPUs (AMD EPYC).", "searches for saddles and their ends with a learned potential, and not DFT (95 atoms): 26 s on one shared H100.", "rev-vdW-DF2 force constants of an adsorbate by finite differences in our DFT code, 2 runs (95 atoms): 633 to 634 s each on 16 vCPUs (AMD EPYC)."]}